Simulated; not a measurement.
{"formula": "La6S5", "space_group": "C2/m", "property": "plasma frequency and Fermi velocity", "method": {"name": "r²SCAN+rVV10", "program": "The DFT code and BoltzTraP2 26.3.1", "known_error": "In our tests on 28 metals, its plasma frequencies missed the measured ones by 13% in the median and were mostly too high, most of all in the magnets Fe and FeSn, at 1.7 and 2.6 times the measured."}, "notes": ["BoltzTraP2 interpolated the bands from 1550 irreducible k-points. The sums over the Fermi surface are at 300 K, without spin–orbit coupling. The plasma frequency is Drude's, unscreened. All electrons are taken to have one mean free path λ, which isn't calculated. Correlations that make electrons heavier are left out."], "structure": {"cell": {"a": 7.189, "b": 12.401, "c": 7.156, "beta": 109.48}, "sites": [["La", "4i", 0.2483, 0, 0.7561], ["La", "8j", 0.2473, 0.1691, 0.2466], ["S", "2a", 0, 0, 0], ["S", "4g", 0, 0.3329, 0], ["S", "4h", 0, 0.1659, 0.5]], "relaxed_in": "r²SCAN+rVV10", "starting_structure": "a calculated one from the Alexandria database"}, "values": {"plasma_frequency_eV": 2.88, "rms_fermi_velocity_1e5_m_per_s": 3.94, "resistivity_times_mean_free_path_1e-16_ohm_m2": 24.8, "lowest_plasma_frequency_eV": 2.33, "highest_plasma_frequency_eV": 3.27, "resistivity_times_mean_free_path_along_best_axis_1e-16_ohm_m2": 20.3, "resistivity_times_mean_free_path_along_worst_axis_1e-16_ohm_m2": 36.8}, "ground_state": {"method": "r²SCAN+rVV10", "program": "dft", "energy_above_hull_meV_per_atom": 40, "magnetic_order": "none"}, "notes_on_the_results": {"notes": ["The plasma frequency is 3.27 eV at 9° from a, 2.95 along b and 2.33 at 9° from the normal to the ab plane, with a root mean square of 2.88. On their own k-mesh, these sums have 0.56 states per eV and atom at the Fermi level.", "The resistivity times λ is 20.3 × 10⁻¹⁶ Ω m² at 9° from a, 22.5 along b and 36.8 at 9° from the normal to the ab plane, with a harmonic mean of 24.8."]}, "run_times": {"this_property": ["r²SCAN+rVV10 single point with band energies, 7 runs (11 atoms, 180 k-points): from 16 s (bands at 205 k-points) to 59 s (bands at 1,550 k-points) on 16 vCPUs (AMD EPYC), summing to 3.3 min.", "BoltzTraP2, band interpolation and Boltzmann transport, 4 runs (11 atoms, 6 bands): from 3 s (88 irreducible k-points) to 12 s (1,550 irreducible k-points) on 4 vCPUs (AMD EPYC), summing to 23 s.", "Together these used 54 vCPU-minutes."]}}